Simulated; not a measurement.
{"formula": "La6Au2NS", "space_group": "P2_1/c", "property": "relaxed structure and formation energy", "method": {"name": "r²SCAN+rVV10", "program": "our DFT code"}, "notes": ["A learned potential took the relaxation's first steps, and DFT finished it. No distortion of lower symmetry was looked for, except any that an order of spins or orbitals brings, so the crystal may be unstable against one.", "The values with spin–orbit coupling rest on a further run, with no atom moved and the spins started along c. All the others leave it out. In our tests on six compounds, our DFT code and VASP differed by 0.01 eV per atom on average in the coupling's effect on the formation energy.", "The hull is built from a list of measured and predicted phases of these elements, in the same method. Most of those were relaxed by a learned potential and then loosely by DFT, which in a few left the potential's cell as it was.", "In our tests the cohesive energies of 22 transition metals missed by 0.4 eV per atom on average, and a compound carries its elements' errors in proportion.", "The states at the Fermi level are averaged over about 0.1 eV.", "A label such as La1 counts that element's sites, in the structure's order.", "Our list of phases has no other structure of this formula, so none was compared."], "caution": "Some of these results are doubtful; see the notes after them.", "structure": {"cell": {"a": 6.95, "b": 7.584, "c": 12.473, "beta": 122.55}, "sites": [["La", "4e", 0.1082, 0.2102, 0.4396], ["La", "4e", 0.2438, 0.6737, 0.4409], ["La", "4e", 0.3633, 0.0307, 0.2362], ["Au", "4e", 0.1888, 0.094, 0.7396], ["N", "2a", 0, 0, 0], ["S", "2d", 0.5, 0, 0.5]], "relaxed_in": "r²SCAN+rVV10", "before_relaxation": {"source": "a calculated one from the Alexandria database", "space_group": "P2_1/c", "cell": {"a": 6.978, "b": 7.65, "c": 12.574, "beta": 123.06}, "sites": [["La", "4e", 0.1092, 0.21, 0.4415], ["La", "4e", 0.2455, 0.6754, 0.4427], ["La", "4e", 0.3605, 0.0323, 0.2366], ["Au", "4e", 0.1917, 0.093, 0.7432], ["N", "2a", 0, 0, 0], ["S", "2d", 0.5, 0, 0.5]]}}, "values": {"formation_energy_eV_per_atom": -1.162, "energy_above_hull_meV_per_atom": 36, "cohesive_energy_eV_per_atom": 5.25, "band_gap_eV": 0.0, "states_at_fermi_level_per_eV_per_atom": 0.78, "unenhanced_sommerfeld_coefficient_mJ_per_K2_per_mol_of_atoms": 1.84, "density_g_per_cm3": 7.63, "volume_Å3_per_atom": 27.71, "magnetic_order": "ferromagnetic", "kind_of_order_is_decided_in_this_method": false, "net_moment_μB_per_formula_unit": 0.84, "formation_energy_with_spin_orbit_eV_per_atom": -1.177, "band_gap_with_spin_orbit_eV": 0.0, "states_at_fermi_level_with_spin_orbit_per_eV_per_atom": 0.78, "dimensions_of_bonding": 3, "is_polar": false, "nearest_neighbours_Å": {"La–N": 2.55, "La–S": 2.88, "La–Au": 3.09}, "neighbours": {"La1": "1 N at 2.56 Å, 1 S at 2.88 Å, 3 Au (1 at 3.10, 1 at 3.20 and 1 at 3.58 Å) and 10 La at 3.59 to 4.17 Å", "La2": "1 N at 2.55 Å, 1 S at 2.90 Å, 3 Au (1 at 3.09, 1 at 3.15 and 1 at 3.86 Å) and 10 La at 3.59 to 4.17 Å", "La3": "1 N at 2.67 Å, 1 S at 2.90 Å, 2 Au at 3.10 and 3.11 Å and 10 La at 3.66 to 4.17 Å [1 more Au at 4.12 Å]", "Au": "8 La at 3.09 to 3.86 Å", "N": "6 La (2 at 2.55, 2 at 2.56 and 2 at 2.67 Å) [NLa₆ octahedron]", "S": "6 La (2 at 2.88 and 4 at 2.90 Å) [SLa₆ octahedron]"}, "lowest_mixture_of_other_formulas": [{"formula": "La3AuN", "space_group": "Pnma", "share_of_atoms": 0.5, "formation_energy_eV_per_atom": -1.044, "structure_is_from": "OQMD"}, {"formula": "La2Au", "space_group": "Pnma", "share_of_atoms": 0.3, "formation_energy_eV_per_atom": -0.61, "structure_is_from": "the Materials Project"}, {"formula": "LaS", "space_group": "Fm-3m", "share_of_atoms": 0.2, "formation_energy_eV_per_atom": -2.466, "structure_is_from": "the Materials Project"}], "energy_above_that_mixture_meV_per_atom": 36}, "notes_on_the_results": {"notes": ["The formation energy is relative to double hcp La, fcc Au, N₂ molecules and orthorhombic S₈.", "The magnetic order is undecided, since the lowest states are too close to rank with confidence. DFT often gives a metal weak moments that the real one lacks, so this one's may not be real."], "on_the_method": {"known_error": "On compounds with a large volume per atom in our tests, it missed measured formation enthalpies by 0.06 eV per atom and volumes by 1.7% on average. Its competing phases and elements may have used any of our builds. Put on one zero, their energies agreed within 0.13 meV per atom in nine of ten, but about one magnetic run in fifty ended in another state."}}, "run_times": {"relaxation_and_ground_state": ["The learned potential PET-MAD, first guess at the structure, which DFT may not use (20 atoms): 11 s on 4 vCPUs (Intel Xeon).", "Our DFT code, r²SCAN+rVV10 single point, 12 runs (20 atoms): from 11 s (60 k-points, light settings) to 2.5 min (168 k-points, spin-polarised) on 16 vCPUs, summing to 9.9 min.", "Our DFT code, r²SCAN+rVV10 relaxation, 2 runs (20 atoms, 72 k-points): 26 s (5 steps) and 89 s (spin-polarised, 6 steps) on 16 vCPUs (AMD EPYC).", "Our DFT code, r²SCAN+rVV10 single point with band energies (20 atoms, 168 k-points, bands at 159 k-points, spin-polarised): 3.8 min on 16 vCPUs (AMD EPYC).", "Our DFT code, r²SCAN+rVV10 single point with density of states (20 atoms, 36 k-points, 288-point k-mesh for the density of states, spin-polarised): 2.5 min on 16 vCPUs (Intel Xeon).", "Our DFT code, r²SCAN+rVV10+SOC single point with density of states (20 atoms, 36 k-points, 288-point k-mesh for the density of states): 4.8 min on 16 vCPUs (AMD EPYC).", "Together these used 6.1 vCPU-hours."]}}